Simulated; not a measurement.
{"formula": "Na2C2O4N8·3H2O", "space_group": "C2", "property": "electric field gradients and quadrupole couplings", "method": {"name": "r²SCAN", "program": "dft", "known_error": "In our tests on 74 crystals, 83 quadrupole couplings of various elements lay typically 10% from the measured ones, and within 25% four times in five, though small ones can be far off."}, "notes": ["The gradients are for atoms at rest. Vzz is the tensor's principal value of largest size. A coupling is the size of eQVzz/h, for the isotope's tabulated quadrupole moment Q (Stone, IAEA, INDC(NDS)-0833, 2021). A site's number counts its element's sites in the structure's order.", "Our tests had no ²H, and no ¹⁴N in a molecule. Where water or a CH₃, NH₃ or NH₄ group turns, a measured coupling is an average, and can be far smaller.", "The remaining notes are on the crystal's structure and ground state.", "The gap in r²SCAN is typically 20 to 30% too narrow, by our tests."], "caution": "Some of these results are doubtful; see the notes after them.", "values": {"sites": {"Na": {"Vzz_1e21_V_per_m2": -0.62, "asymmetry": 0.72, "Vzz_axis": "towards a neighbouring O", "isotope": "23Na", "quadrupole_coupling_size_MHz": 1.57, "highest_NQR_line_MHz": 0.848}, "C": {"Vzz_1e21_V_per_m2": 1.67, "asymmetry": 0.05}, "O1": {"Vzz_1e21_V_per_m2": -13.3, "asymmetry": 0.87, "isotope": "17O", "quadrupole_coupling_size_MHz": 8.25, "highest_NQR_line_MHz": 2.23}, "O2": {"Vzz_1e21_V_per_m2": -14.1, "asymmetry": 0.87, "isotope": "17O", "quadrupole_coupling_size_MHz": 8.71, "highest_NQR_line_MHz": 2.35}, "O3": {"Vzz_1e21_V_per_m2": 22.3, "asymmetry": 0.65, "isotope": "17O", "quadrupole_coupling_size_MHz": 13.8, "highest_NQR_line_MHz": 3.87}, "O4": {"Vzz_1e21_V_per_m2": 21.6, "asymmetry": 0.91, "isotope": "17O", "quadrupole_coupling_size_MHz": 13.4, "highest_NQR_line_MHz": 3.58}, "N1": {"Vzz_1e21_V_per_m2": -11.0, "asymmetry": 0.19, "isotope": "14N", "quadrupole_coupling_size_MHz": 5.46, "highest_NQR_line_MHz": 4.36}, "N2": {"Vzz_1e21_V_per_m2": -11.1, "asymmetry": 0.04, "isotope": "14N", "quadrupole_coupling_size_MHz": 5.48, "highest_NQR_line_MHz": 4.16}, "N3": {"Vzz_1e21_V_per_m2": 9.62, "asymmetry": 0.49, "isotope": "14N", "quadrupole_coupling_size_MHz": 4.76, "highest_NQR_line_MHz": 4.15}, "N4": {"Vzz_1e21_V_per_m2": 1.43, "asymmetry": 0.88, "isotope": "14N", "quadrupole_coupling_size_MHz": 0.706, "highest_NQR_line_MHz": 0.685}, "H1": {"Vzz_1e21_V_per_m2": 3.58, "asymmetry": 0.12, "isotope": "2H", "quadrupole_coupling_size_MHz": 0.248, "highest_NQR_line_MHz": 0.193}, "H2": {"Vzz_1e21_V_per_m2": 3.7, "asymmetry": 0.12, "isotope": "2H", "quadrupole_coupling_size_MHz": 0.255, "highest_NQR_line_MHz": 0.199}, "H3": {"Vzz_1e21_V_per_m2": 4.03, "asymmetry": 0.11, "isotope": "2H", "quadrupole_coupling_size_MHz": 0.279, "highest_NQR_line_MHz": 0.217}}}, "structure": {"cell": {"a": 8.803, "b": 12.433, "c": 6.102, "beta": 129.2}, "sites": [["Na", "4c", 0.2286, 0, 0.5855], ["C", "4c", 0.1064, 0.2753, 0.4206], ["O", "2a", 0, 0.5868, 0], ["O", "4c", 0.0937, 0.9613, 0.8202], ["O", "4c", 0.1599, 0.7394, 0.8611], ["O", "4c", 0.2474, 0.1152, 0.2826], ["N", "4c", 0.0524, 0.3721, 0.4602], ["N", "4c", 0.0564, 0.1808, 0.4633], ["N", "4c", 0.2097, 0.2928, 0.3265], ["N", "4c", 0.2353, 0.7123, 0.7481], ["H", "4c", 0.0571, 0.6347, 0.9425], ["H", "4c", 0.1342, 0.8866, 0.8726], ["H", "4c", 0.1565, 1.0028, 0.9919]], "relaxed_in": "r²SCAN", "starting_structure": "a measured one from the Crystallography Open Database"}, "ground_state": {"method": "r²SCAN", "program": "dft", "energy_above_hull_meV_per_atom": 477, "magnetic_order": "none"}, "notes_on_the_results": {"notes": ["Where the asymmetry is near 1, Vzz's sign and axis say little."]}, "run_times": {"this_property": ["r²SCAN single point with electric field gradients (25 atoms, 144 k-points): 8 s on 16 vCPUs (AMD EPYC)."]}}